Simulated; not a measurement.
{"series": "SiCH3* → CH3* + Si* on NbSi₂(10-12)", "what_changes": "the layer that covers the face", "about": "These values are gathered from the members' own records, and the series may have further members that aren't given here. A pair of members is compared in the methods that have both. The methods disagree on it if two put it in opposite orders, each by more than any stated margin, and it's otherwise too close to tell if one is within that margin. Signs are counted likewise. A percentage is null where the mean size is within the margin. Agreement between methods doesn't show that they're right.", "quantities": [{"quantity": "the top above the reactants, in eV", "methods_and_checks": ["Plane-wave PAW DFT. rev-vdW-DF2 made the structures and vibrations, from starts that learned potentials proposed, and r²SCAN+rVV10, optB88-vdW and RPBE are single points on those structures. optB88-vdW is close kin to rev-vdW-DF2, so their agreement shows little. RPBE has no dispersion, so it binds large fragments too weakly, to the slab and to each other. A star marks what is adsorbed. Energies are electronic, with no zero-point energy unless they say so. PET-MAD ran with D3 dispersion. A covered cell keeps its whole layer, and no barrier to getting through that is counted. Against 15 barriers of small molecules on Ru, Rh, Ir and NiAl, derived from measurements (three are those of functionals that match molecular beams, one of them RPBE), the mean absolute error was 0.41 eV (46% of the mean size) in rev-vdW-DF2, 0.50 (55%) in r²SCAN+rVV10, 0.35 (39%) in optB88-vdW and 0.16 (18%) in RPBE. On average rev-vdW-DF2 put the 7 from the gas 0.56 eV (77%) too low, the 5 splittings on the surface 0.29 eV (31%) too low and the 3 recombinations 0.28 eV (22%) too high. In rev-vdW-DF2, 29 differences between them of over 0.2 eV (0.87 on average) were 58% off, and 86% had the right sign. So rev-vdW-DF2 missed our pass mark (0.2 eV and 25%, with differences under 50% off and 85% right in sign). RPBE met it. Trends between faces are barely tested. No measured case had a halogen, a precursor or a large ligand, or was on Mo or a silicide. That check is of clean faces. Among spectators only two values were checked, water's binding among O on Ru and CO's barrier to burning among O on Rh (with 0.44 of a layer, against the measured 0.5), and the mean absolute error was 0.18 eV (20% of the mean size) in rev-vdW-DF2, 0.33 (37%) in r²SCAN+rVV10, 0.18 (21%) in optB88-vdW and 0.27 (30%) in RPBE. These are too few for a pass."], "members": [{"member": "none", "rev-vdW-DF2": 1.68, "r²SCAN+rVV10": 1.79, "optB88-vdW": 1.69, "RPBE": 1.82}, {"member": "C*, 15 in the cell, or 9.8 a nm²", "note": "Its own record lists doubts. ", "r²SCAN+rVV10": 1.83, "optB88-vdW": 1.73, "RPBE": 1.76}]}]}